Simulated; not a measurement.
{"material": "amorphous Ge₂₇S₅₉Se₁₄", "family": "selector and phase-change alloys", "design": {"base": "S", "second": "Se", "second_percent": 14, "third": "Ge", "third_percent": 27, "fourth": null, "fourth_percent": 0}, "nominal_atomic_percent": {"Ge": 27.0, "S": 59.0, "Se": 14.0}, "method": "One cell of this glass, which learned potentials quenched from the melt and DFT then relaxed. One cell's values scatter about the glass's. The melts were cooled under a load, which was chosen to bring six trial glasses near their measured densities. So fast a quench leaves more disorder than a real glass has, and the composition may really crystallise or unmix. VASP then calculated the cells in r²SCAN+rVV10 at one k-point, without spin. A cell counts as relaxed if no force is over 0.15 eV/Å. A learned potential proposes how the ions follow a strain or a field, and directions in which it slides are pinned. That can leave one cell's modulus a fifth too high. The moduli are Voigt's averages, an upper bound. Neighbours are counted within 0.4 Å of the sum of their covalent radii but not across four-membered rings, and their means are over the atoms. The mean bond length averages each kind of bond's median. The formation energy is from the elements' crystals and molecules, whose runs had their own cutoff and k-meshes, with no correction. The electrons' responses are plain r²SCAN's. The spectrum is of independent electrons on a finer mesh, with the empty bands raised by HSE06's shift. Tauc's line is fitted where α is 100,000 to 400,000 per cm. The index is at 1550 nm, from that spectrum alone. The index leaves out the defects' absorption, below the Tauc gap or under 0.25 eV in r²SCAN. A nearly gapless cell's index can be a fifth from the others'.", "check_against_measurements": {"summary": "Against measurements on chalcogenide films and glasses, this method's mean error, and its root-mean-square error in a change, were: density 3% low and 4% (32 cases, and 1 with no value); Young's modulus 14% low and 20% (32 cases); index 7% high and 11% (18 cases); dielectric constant κ 4% high and 24% (8 cases, and 2 with no value); Tauc gap 22% low and 29% (27 cases). Over amorphous materials of all sorts, they were 1% high and 2% for 50 bond lengths, and 1% high and 13% for 53 coordination numbers. Between like materials the Tauc gap did no better than predicting no change. There were too few cases to judge dielectric constant κ. No formation energy or thermal conductivity was compared.", "properties": {"density": {"bar": "met", "least_change_taken_as_resolved": "10%"}, "Young's modulus": {"bar": "missed, with an error in a change of 20%, against a bar of 13% and 44% for predicting no change", "least_change_taken_as_resolved": "22%"}, "refractive index": {"bar": "missed, with an error in a change of 11%, against a bar of 3.5% and 22% for predicting no change", "least_change_taken_as_resolved": "13%"}, "mean bond length": {"bar": "missed, with an error in a change of 2.7% among films, against a bar of 2% and 22% for predicting no change", "least_change_taken_as_resolved": "4%"}, "mean coordination number": {"bar": "missed, with an error in a change of 13% (15% among films), against a bar of 10% and 69% for predicting no change", "least_change_taken_as_resolved": "17%"}}, "failed": {"Tauc gap, between like materials": "an error in a change of 29%, against a bar of 9% and 24% for predicting no change"}}, "atoms_in_the_cell": {"Ge": 27, "S": 59, "Se": 14}, "density_g_per_cm3": 2.992, "youngs_modulus_gpa": 11.916, "mean_coordination": 2.54, "mean_bond_length_angstrom": 2.24, "formation_energy_ev_per_atom": -0.205, "static_dielectric_constant": 6.554, "refractive_index": 2.177, "tauc_gap_ev": 2.255, "bulk_modulus_gpa": 10.655, "shear_modulus_gpa": 4.536, "electronic_dielectric_constant": 4.815, "hse06_gap_between_levels_at_gamma_ev": 1.548, "failures": [], "structure_from_the_learned_potential": {"cubic_cell_side_angstrom": 13.863, "positions_angstrom": {"Ge": [[5.834, 7.622, 2.452], [9.092, 5.738, 5.569], [3.861, 4.295, 10.685], [2.72, 12.273, 2.291], [4.327, 1.65, 2.7], [10.149, 13.73, 9.467], [7.425, 3.318, 7.244], [1.753, 4.093, 7.766], [0.002, 6.444, 7.196], [1.66, 12.417, 12.817], [10.862, 8.463, 0.489], [9.433, 5.967, 12.497], [4.328, 8.005, 0.066], [10.004, 10.716, 2.92], [8.974, 3.246, 10.542], [13.054, 13.24, 7.414], [1.746, 6.062, 12.899], [9.468, 9.13, 11.422], [3.376, 7.714, 10.395], [9.756, 0.029, 1.465], [2.851, 11.161, 9.768], [7.048, 0.835, 2.126], [8.476, 10.669, 9.24], [11.801, 4.9, 4.911], [7.671, 8.777, 4.891], [12.275, 0.099, 12.547], [1.083, 11.886, 5.13]], "S": [[2.411, 12.895, 8.306], [1.323, 7.019, 10.942], [5.504, 8.835, 5.539], [10.074, 5.39, 3.61], [10.648, 1.149, 13.617], [2.361, 0.625, 2.443], [5.583, 1.922, 0.864], [3.144, 11.43, 0.288], [10.266, 1.283, 6.172], [0.7, 13.724, 9.034], [8.013, 7.638, 12.15], [10.64, 4.759, 6.828], [6.506, 10.257, 8.296], [4.12, 11.305, 3.727], [9.093, 7.847, 6.304], [0.366, 10.346, 6.587], [9.343, 12.31, 7.975], [4.737, 6.074, 9.682], [10.348, 6.289, 0.624], [7.916, 7.511, 3.091], [0.796, 11.385, 2.998], [2.084, 3.32, 9.827], [8.334, 1.267, 6.67], [3.485, 4.658, 12.856], [11.141, 12.645, 2.654], [5.525, 6.23, 0.775], [13.406, 1.81, 11.65], [13.415, 4.281, 7.757], [8.994, 1.787, 2.624], [2.616, 0.453, 12.102], [11.486, 1.127, 7.944], [1.23, 10.896, 11.24], [12.675, 2.932, 4.162], [11.444, 9.235, 3.743], [4.58, 8.844, 11.908], [11.14, 3.751, 10.636], [13.843, 13.815, 5.443], [13.622, 5.191, 13.517], [8.327, 11.07, 11.425], [5.705, 12.105, 8.75], [2.279, 6.179, 7.27], [11.505, 8.971, 12.281], [4.828, 11.917, 10.589], [3.125, 9.201, 8.719], [8.518, 1.049, 10.396], [5.485, 2.72, 10.797], [7.805, 12.917, 1.005], [5.302, 2.634, 7.446], [0.104, 4.993, 1.694], [8.084, 4.553, 8.959], [5.114, 1.539, 9.175], [7.098, 4.759, 5.584], [5.818, 0.535, 3.94], [10.886, 5.782, 10.743], [9.249, 9.948, 0.963], [3.325, 12.181, 5.408], [5.345, 9.51, 1.367], [2.281, 2.456, 6.338], [9.809, 8.919, 9.24]], "Se": [[2.091, 7.665, 0.736], [8.15, 3.988, 12.632], [4.504, 7.245, 4.365], [3.981, 3.843, 3.509], [13.494, 12.609, 0.155], [8.29, 11.047, 4.523], [12.673, 8.915, 1.926], [11.642, 12.508, 10.765], [1.234, 1.897, 13.012], [12.18, 11.041, 7.163], [13.392, 6.611, 4.848], [12.583, 3.189, 2.001], [12.909, 8.007, 8.476], [1.877, 3.511, 4.455]]}}, "structure_relaxed_by_dft": {"cubic_cell_side_angstrom": 14.013, "positions_angstrom": {"Ge": [[5.904, 7.695, 2.497], [9.334, 5.83, 5.562], [3.863, 4.374, 10.846], [2.648, 12.349, 2.343], [4.31, 1.597, 2.761], [10.27, 13.919, 9.568], [7.675, 3.485, 7.294], [1.79, 4.073, 7.961], [0.017, 6.385, 7.206], [1.62, 12.494, 12.974], [10.975, 8.589, 0.443], [9.591, 6.078, 12.588], [4.343, 8.05, 0.103], [10.136, 10.795, 2.916], [9.202, 3.394, 10.568], [13.229, 13.351, 7.602], [1.745, 6.149, 13.014], [9.541, 9.255, 11.495], [3.406, 7.804, 10.541], [9.804, 13.999, 1.498], [2.864, 11.248, 9.924], [7.07, 0.798, 2.173], [8.542, 10.855, 9.336], [11.99, 4.859, 4.835], [7.858, 8.824, 4.898], [12.356, 0.107, 12.729], [1.032, 12.077, 5.229]], "S": [[2.445, 13.039, 8.524], [1.344, 7.129, 11.05], [5.695, 8.931, 5.571], [10.26, 5.474, 3.573], [10.699, 1.128, 13.807], [2.36, 0.561, 2.393], [5.604, 1.955, 0.956], [3.033, 11.446, 0.347], [10.5, 1.311, 6.284], [0.703, 13.782, 9.263], [8.122, 7.729, 12.236], [10.847, 4.756, 6.795], [6.552, 10.449, 8.402], [4.03, 11.396, 3.806], [9.352, 7.948, 6.29], [0.344, 10.524, 6.708], [9.36, 12.537, 8.092], [4.731, 6.142, 9.806], [10.467, 6.41, 0.589], [8.03, 7.595, 3.068], [0.669, 11.585, 3.094], [2.018, 3.442, 10.098], [8.578, 1.416, 6.778], [3.503, 4.745, 13.024], [11.228, 12.753, 2.651], [5.531, 6.268, 0.848], [13.505, 1.838, 11.879], [13.611, 4.182, 7.736], [9.032, 1.728, 2.687], [2.561, 0.381, 12.233], [11.673, 1.122, 8.125], [1.225, 10.958, 11.389], [12.777, 2.912, 3.919], [11.629, 9.317, 3.679], [4.646, 8.877, 12.083], [11.36, 3.947, 10.663], [0.005, 0.023, 5.645], [13.715, 5.39, 13.556], [8.38, 11.19, 11.536], [5.692, 12.252, 8.934], [2.307, 6.134, 7.357], [11.582, 9.108, 12.364], [4.835, 11.977, 10.78], [3.171, 9.292, 8.858], [8.69, 1.197, 10.457], [5.549, 2.846, 10.808], [7.845, 13.031, 1.04], [5.519, 2.856, 7.436], [13.994, 5.186, 1.586], [8.275, 4.733, 9.025], [5.188, 1.743, 9.13], [7.309, 4.899, 5.615], [5.813, 0.449, 3.972], [11.046, 5.962, 10.826], [9.342, 10.047, 0.954], [3.283, 12.367, 5.464], [5.341, 9.571, 1.417], [2.513, 2.328, 6.769], [9.892, 9.099, 9.303]], "Se": [[2.09, 7.742, 0.719], [8.341, 4.079, 12.679], [4.684, 7.29, 4.483], [3.793, 3.726, 3.65], [13.588, 12.709, 0.141], [8.422, 11.113, 4.523], [12.822, 9.088, 1.829], [11.716, 12.68, 10.919], [1.217, 1.826, 13.212], [12.303, 11.176, 7.298], [13.653, 6.504, 4.816], [12.562, 3.4, 1.815], [13.024, 7.954, 8.434], [1.861, 3.084, 4.814]]}}, "run_times": ["melt and quench on a learned NEP in LAMMPS, and an anneal on PET-MAD-S 1.6, 6 runs (100 atoms): 1,205 to 1,343 s each on 4 vCPUs (AMD EPYC).", "r²SCAN+rVV10 relaxation in VASP, 6 runs (100 atoms): 263 to 1,731 s each on 16 vCPUs (AMD EPYC, Intel Xeon).", "r²SCAN response to a field in VASP, 4 runs (100 atoms): 2,112 to 3,272 s each on 16 vCPUs (AMD EPYC).", "r²SCAN+rVV10 elastic constants in VASP, 5 runs (100 atoms): 707 to 1,557 s each on 16 vCPUs (AMD EPYC, Intel Xeon).", "HSE06 levels in VASP, 4 runs (100 atoms): 128 to 263 s each on 16 vCPUs (AMD EPYC, Intel Xeon).", "r²SCAN optical spectrum in VASP, 4 runs (100 atoms): 347 to 704 s each on 16 vCPUs (AMD EPYC, Intel Xeon).", "r²SCAN+rVV10 force constants in VASP, 3 runs (100 atoms): 536 to 786 s each on 16 vCPUs (AMD EPYC, Intel Xeon).", "r²SCAN+rVV10 elastic constants in VASP, with no result: 919 s on 16 vCPUs (AMD EPYC)."]}